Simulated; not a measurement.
{"step": "H2O* + F* → HF* + OH*", "face": "Rh(100)", "about": "Part of a network of reactions for the thermal atomic layer deposition of Rh on itself. The slab was cut from the crystal at rev-vdW-DF2's lattice (a = 3.811 Å), and is 7.6 Å thick, with its lowest 60% of atoms held. In rev-vdW-DF2 its surface energy is 14% above that of the lowest face that was tried, (111). In rev-vdW-DF2's tests of this slab with Cl, CO and an adatom, a finer k-mesh than the energies' moved an energy of adsorption by up to 0.01 eV (0.6%), a wider cell (where the site was the same) by 0.007 eV (0.4%), and more held layers by 0.02 eV (1.1%), where the percentages are of those energies' mean size.", "method": "Plane-wave PAW DFT in our DFT code. rev-vdW-DF2 made the structures and vibrations, from starts that learned potentials proposed, and r²SCAN+rVV10, optB88-vdW and RPBE are single points on those structures. optB88-vdW is close kin to rev-vdW-DF2, so their agreement shows little, and RPBE has no dispersion, so it binds large fragments too weakly. A star marks what is adsorbed. Each fragment is alone in its cell on a clean face, where a film that grows is crowded and rough. Energies are electronic, with no zero-point energy unless they say so. The slab is Rh80, with its lowest 48 atoms held, in a cell of 1.16 nm² by 25 Å, with a dipole correction. Its k-mesh is 2×2 shifted for structures and 3×3 for energies, which are extrapolated from a Gaussian smearing of 0.2 eV. Each energy had a search for lower electronic states. rev-vdW-DF2's also tested for a magnet, and the other methods have spin only where it found one. Wavenumbers are with the slab held still, so by the reduced mass the stretch of a bond to one of its atoms is too low, by up to about half where that atom is much the lighter. Reactants and products are each at their lowest found, and apart, from runs that aren't among those timed here. Atoms count as bonded within 1.22 times the sum of their covalent radii plus 0.1 Å, and hollows of different stacking aren't told apart.", "search": "The learned potential PET-MAD began 18 scans and 40 guesses with the bonds half made, and refined the lowest, which it also tried at 24 other places. Another learned potential climbed from 32 copies of the lowest tops. DFT tried 3 of the lowest paths, and a lower one may exist. Moves between sites and conformers are taken to be faster than the step. One calculator jumped between all these structures, which is the likely cause of any warning on its trajectory's energy.", "known_errors": ["Against 15 barriers of small molecules on Ru, Rh, Ir and NiAl, derived from measurements (three are those of functionals that match molecular beams, one of them RPBE), the mean absolute error was 0.41 eV (46% of the mean size) in rev-vdW-DF2, 0.50 (55%) in r²SCAN+rVV10, 0.35 (39%) in optB88-vdW and 0.16 (18%) in RPBE. On average rev-vdW-DF2 put the 7 from the gas 0.56 eV (77%) too low, the 5 splittings on the surface 0.29 eV (31%) too low and the 3 recombinations 0.28 eV (22%) too high. In rev-vdW-DF2, 29 differences between them of over 0.2 eV (0.87 on average) were 58% off, and 86% had the right sign. So rev-vdW-DF2 missed our pass mark (0.2 eV and 25%, with differences under 50% off and 85% right in sign). RPBE met it. Trends between faces are barely tested. No measured case had a halogen, a precursor or a large ligand, or was on Mo or a silicide.", "A random 162 steps were searched again on PET-MAD alone, about three times as hard and from another seed. In rev-vdW-DF2 its top was over 0.1 eV lower (about 14% of a typical barrier) in 24, and that much higher in 11. Only 10 of the lower ones were converged saddles that lead to the products, and those were at most 0.5 eV lower.", "As a test of the program alone, VASP made r²SCAN+rVV10 single points on the same structures for 1099 steps of smaller fragments without spin. Its barriers differed from our DFT code's by a mean 0.004 eV (0.6% of their mean size), and by at most 0.03."], "outcome": "In DFT a rough band between a minimum of the reactants and one of the products showed no saddle above both, so the top is the highest minimum on it.", "top_above_the_reactants_eV": {"rev-vdW-DF2": 0.13, "r²SCAN+rVV10": 0.24, "optB88-vdW": 0.16, "RPBE": 0.03, "range": "0.21 eV, 150% of their mean size (0.11 eV without RPBE)"}, "reaction_energy_eV": {"rev-vdW-DF2": 0.14, "r²SCAN+rVV10": 0.23, "optB88-vdW": 0.17, "RPBE": 0.07, "range": "0.16 eV, 105% of their mean size (0.09 eV without RPBE)", "signs": "agree"}, "rates": {"about": "By transition-state theory, at kT/h over the highest in free energy of the top and the two sides, with no tunnelling, diffusion or count of equivalent paths. Where two fragments meet, a constant is per site, and is to be multiplied by both coverages. The adsorbate's atoms vibrate harmonically on a rigid slab, with imaginary modes and those under 50 cm⁻¹ raised to that, which understates the entropy of what is loosely bound.", "°C": [200, 300, 400], "forward": {"rev-vdW-DF2_zero_point_change_to_the_top_eV": -0.06, "rev-vdW-DF2_prefactor_over_the_top_at_300_°C_per_s": "4.0e+13", "log10_rate_constant_per_s": {"rev-vdW-DF2": [12.4, 12.7, 12.9], "r²SCAN+rVV10": [11.4, 11.8, 12.2], "optB88-vdW": [12.1, 12.4, 12.7], "RPBE": [13.0, 13.1, 13.1], "range": [1.6, 1.3, 0.9], "range_without_RPBE": [1.0, 0.9, 0.7]}}, "backward": {"rev-vdW-DF2_zero_point_change_to_the_top_eV": 0.0, "rev-vdW-DF2_prefactor_over_the_top_at_300_°C_per_s": "2.2e+13", "log10_rate_constant_per_s": {"rev-vdW-DF2": [13.0, 13.1, 13.1], "r²SCAN+rVV10": [13.0, 13.1, 13.1], "optB88-vdW": [13.0, 13.1, 13.1], "RPBE": [12.8, 12.9, 12.9], "range": [0.2, 0.2, 0.2], "range_without_RPBE": [0.0, 0.0, 0.0]}}}, "in_rev-vdW-DF2": {"apart": {"H2O*": "O to 1 Rh", "F*": "F to 2 Rh", "HF*": "no bond to the slab", "OH*": "O to 2 Rh"}, "along_the_path": {"before": {"eV_against_the_top_on_the_structures_mesh": -0.48, "parting_O1–H2_Å": 1.04, "forming_H2–F4_Å": 1.4, "bonded": "O to 2 Rh; F to 2 Rh"}, "top": {"eV_against_the_top_on_the_structures_mesh": 0.0, "parting_O1–H2_Å": 2.98, "forming_H2–F4_Å": 0.95, "bonded": "O to 2 Rh"}, "after": {"eV_against_the_top_on_the_structures_mesh": 0.0, "parting_O1–H2_Å": 2.98, "forming_H2–F4_Å": 0.95, "bonded": "O to 2 Rh"}}, "at_the_top": {"bonds_to_the_slab_Å": {"O1–Rh(s)": [2.07, 2.07]}, "own_bonds_Å": {"O1–H3": 0.98, "H2–F4": 0.95}, "bader_charge_e": -0.49, "bader_charges_e": {"O1": -0.96, "H2": 0.64, "H3": 0.55, "F4": -0.72}, "work_function_eV": {"clean": 5.37, "with_it": 5.76}, "d_band_centre_of_the_bonded_atoms_when_clean_eV": -1.69, "largest_move_of_a_slab_atom_Å": 0.09, "wavenumbers_cm-1": "22 37 69 98 142 184 307 412 619 730 3562 3579", "structure_Å": "O1 0.00 0.00 1.60; H2 2.72 1.08 2.13; H3 0.01 -0.83 2.12; F4 2.87 1.21 3.06; Rh(s) -1.40 -0.11 0.08; Rh(s) 1.40 -0.11 0.08"}}, "notes": ["Another path has a saddle in rev-vdW-DF2, at +0.03 eV from this top.", "In RPBE the top lies below the reactants or the products, so the barrier is only the rise to the higher of those."], "notes_on_the_results": {"doubts": ["The minimum just before the top, with the reactants side by side, lies 0.34 eV below them apart, so the barrier from there is that much higher."]}, "run_times": ["a search for a fragment's poses with the learned potential PET-MAD (83 atoms): 210 s on 16 vCPUs (Intel Xeon).", "a search for a step's saddles with the learned potential PET-MAD (84 atoms): 1,480 s on 16 vCPUs (AMD EPYC).", "rev-vdW-DF2 search for a saddle and its ends in our DFT code, with the learned potential PET-MAD choosing the steps, 2 runs (84 atoms): 415 to 1,797 s each on 16 vCPUs (AMD EPYC).", "rev-vdW-DF2 relaxation of a slab in our DFT code (80 atoms): 67 s on 16 vCPUs (Intel Xeon).", "rev-vdW-DF2 single point on a slab in our DFT code, with a search for lower electronic states, 3 runs (80 to 84 atoms): 36 to 548 s each on 16 vCPUs (AMD EPYC, Intel Xeon).", "r²SCAN+rVV10 single point on a slab in our DFT code, with a search for lower electronic states, 2 runs (80 to 84 atoms): 157 to 211 s each on 16 vCPUs (AMD EPYC).", "optB88-vdW single point on a slab in our DFT code, with a search for lower electronic states, 2 runs (80 to 84 atoms): 71 to 129 s each on 16 vCPUs (AMD EPYC, Intel Xeon).", "RPBE single point on a slab in our DFT code, with a search for lower electronic states, 2 runs (80 to 84 atoms): 63 to 153 s each on 16 vCPUs (Intel Xeon).", "searches for saddles and their ends with a learned potential, and not DFT (84 atoms): 17 s on one shared H100.", "rev-vdW-DF2 force constants of an adsorbate by finite differences in our DFT code (84 atoms): 591 s on 16 vCPUs (Intel Xeon)."]}